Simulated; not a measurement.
{"formula": "CaF2", "space_group": "Pnma", "property": "point defect", "of": {"defect": "O on F's site", "site": ["F", "4c", 0.479, 0.25, 0.8355]}, "method": {"name": "r²SCAN supercell at one k-point, searched from several starting structures in PBEsol, corrected for its size, and set against HSE06's band edges", "program": "VASP 6.6.1, with our DFT code for the band edges and the permittivity, and pydefect 0.10.1 for the correction", "known_error": "Twenty-four acceptors' levels were 0.26 eV from measured ones on average, and mostly too deep; formation energies were 0.5 eV off for Schottky and Frenkel pairs, nearly all in halides, and a like calculation of neutral oxygen vacancies was 0.8 eV off."}, "notes": ["The remaining notes are on the crystal's structure and ground state.", "A real form can lie above another if it is made at high pressure or temperature. DFT can also misrank two forms, as r²SCAN puts rutile above anatase, and hcp Co above bcc.", "The gap of a halide in r²SCAN is typically 25 to 35% too narrow, by our tests."], "caution": "Some of these results are doubtful; see the notes after them.", "structure": {"cell": {"a": 5.927, "b": 3.563, "c": 6.972}, "sites": [["Ca", "4c", 0.2492, 0.25, 0.111], ["F", "4c", 0.3573, 0.25, 0.426], ["F", "4c", 0.479, 0.25, 0.8355]], "relaxed_in": "r²SCAN", "starting_structure": "a calculated one from the Materials Project"}, "values": {"host_band_gap_eV": 10.02, "stable_charges": [2, 1, 0, -1], "transition_levels": [{"charges": "+2/+1", "above_valence_band_eV": 1.03, "below_conduction_band_eV": 8.99}, {"charges": "+1/0", "above_valence_band_eV": 1.71, "below_conduction_band_eV": 8.31}, {"charges": "0/-1", "above_valence_band_eV": 4.25, "below_conduction_band_eV": 5.77}], "formation_energy_with_fermi_level_at_valence_band_top_eV": {"+3": -1.01, "+2": -1.27, "+1": -0.23, "0": 1.48, "-1": 5.73}, "formation_energy_with_fermi_level_in_mid_gap_eV": 0.72, "growth_for_these_energies": {"favours_the_defect": "most", "chemical_potentials_from_elements_at_0_K_eV": {"O": -1.1, "F": -3.63}, "in_equilibrium_with": ["O₂ gas at 1000 K and 1 bar", "solid Ca₄OF₆ (structure by analogy)"]}, "unpaired_electrons": {"+2": 1, "+1": 0, "0": 1, "-1": 0}, "capture_of_a_carrier": {"charge_before": 0, "captures": "electron", "zero_phonon_line_eV": 5.77, "relaxation_energy_eV": 2.05, "mean_phonon_energy_meV": 41, "huang_rhys_factor": 49.6, "classical_barrier_to_nonradiative_capture_eV": 1.69, "emission_peak_if_radiative_eV": 3.72, "emission_width_at_300_K_eV": 0.84}}, "ground_state": {"method": "r²SCAN", "program": "our DFT code", "energy_above_hull_meV_per_atom": 35, "magnetic_order": "none"}, "notes_on_the_results": {"notes": ["Charges from +3 to −1 were calculated, in a supercell of 72 atoms whose images lie 9.8 Å apart. There, at one mean-value k-point, away from Γ, VASP relaxed 17 defect structures with PBEsol, and then, with r²SCAN, the best at each charge that the defect held. A relaxation stops, often at its first step in the second functional, once it is predicted to gain under 4 meV more in the first or 8 meV in the second, and that gain is counted. One that runs out of steps may have up to 50 meV left. The size correction (after Kumagai and Oba) uses a static permittivity of 10.0 to 11.6 by axis. Of two sites it is on the one that is lowest at a charge of −1, by 0.05 eV in PBEsol. Its other charges were started only there, and on another site its levels may differ.", "Aligned by the mean electrostatic potential, HSE06's valence-band top lies 1.04 eV below r²SCAN's, and its conduction-band bottom 0.25 eV above r²SCAN's, whose gap is 8.73 eV with the supercell's settings. Unless it is said below, a deep level stays put while those edges move, so its depth changes by that edge's shift.", "At a charge of −1, it has 5 Ca at 2.25 to 2.51 Å and 5 F at 2.79 to 2.91 Å, where F had 5 Ca at 2.35 to 2.73 Å and 5 F at 2.73 to 2.79 Å. At a charge of 0, with one unpaired electron and 90% of the atoms' spin on one O, it has 5 Ca at 2.50 to 2.65 Å and 7 F at 2.62 to 3.03 Å, where F had 5 Ca at 2.35 to 2.73 Å and 7 F at 2.73 to 2.94 Å. At a charge of +1, it has 4 F at 1.53 to 2.77 Å and 4 Ca at 2.44 to 2.78 Å, where F had 5 Ca at 2.35 to 2.73 Å and 5 F at 2.73 to 2.79 Å (of which 1 Ca is now 3.12 Å away and 1 F is now 3.05 Å away), and lies 0.4 Å off the site, and one F atom has moved 1.5 Å towards the defect's site. At a charge of +2, with one unpaired electron and 68% of the atoms' spin on one O, it has 4 F at 1.49 to 2.61 Å and 3 Ca at 2.50 to 2.79 Å, where F had 5 Ca at 2.35 to 2.73 Å and 5 F at 2.73 to 2.79 Å (of which 2 Ca are now 2.86 to 3.26 Å away and 1 F is now 3.17 Å away), and lies 0.6 Å off the site, and one F atom has moved 1.6 Å towards the defect's site.", "At a charge of +3 it or the atoms near it can rearrange, but the best such structure that was found misses being stable by 0.25 eV where it comes nearest: it has 4 F at 1.61 to 2.54 Å and 2 Ca at 2.57 to 2.62 Å, where F had 5 Ca at 2.35 to 2.73 Å and 5 F at 2.73 to 2.79 Å (of which 3 Ca are now 2.75 to 2.97 Å away and 1 F is now 3.07 Å away), and lies 0.5 Å off the site, and 2 F atoms have moved 0.8 to 1.0 Å towards the defect's site.", "At a charge of 0 the defect can capture an electron from the conduction-band bottom, which frees 5.77 eV. The atoms then move, by 3.5 amu^½ Å in mass-weighted distance, and give 2.05 eV to phonons, so the emission peaks at 3.72 eV. Of that relaxation, 0.68 eV is the correction for the cell's size, mostly for the ions' polarisation beyond it. The motion and its forces are only those within the cell. By the forces that set off that motion, the phonons' mean energy is 41 meV, and so the Huang–Rhys factor is 50. That makes the band 0.68 eV wide at half its height in the cold, and 0.84 eV at 300 K. The two states' parabolas cross 1.7 eV up, which is the classical barrier to capture without light. Any error in HSE06's gap passes into these energies. Stiff modes rule the phonons' mean energy, so the Huang–Rhys factor is a lower bound. The electron is taken from its band's edge, though by this method it first traps itself in this crystal, by 0.62 eV, which would lower the zero-phonon line by as much. In our tests in GaN, this method's emission peaks were 0.15 to 0.9 eV too low.", "F₂ and O₂ are taken as no richer than at 1000 K and 1 bar, and all else is at 0 K. With the Fermi level less than 0.63 eV above the valence-band top, or less than 4.29 eV below the conduction-band bottom, its energy is below zero, so it would form until it had pushed the Fermi level back.", "The level (+2/+1) lies inside r²SCAN's own valence band, and would leave the gap if it moved with that edge to HSE06's. By this method, the last hole at a charge of +2 and +1 is bound hardly more deeply, if at all, than one that traps itself in the perfect crystal, which gains 1.85 eV with its self-interaction avoided. So it may belong or pass to the host, and those charges may not be stable. Only the nearest neighbours are listed, so longer bonds may be left out. HSE06 often makes so wide a gap too narrow, by a few tenths of an eV or, in the widest, by over 2 eV, so levels may lie further from one edge or both than is given, and one just inside the true gap may be missed. The edges' error also passes into the formation energies of charged states, and of those with a shallow or localised carrier.", "The remaining notes are on the crystal's structure and ground state.", "The crystal lies 35 meV per atom above another structure of this formula, a measured one (COD 2300449) in space group Fm-3m."]}, "run_times": {"this_property": ["Our DFT code, r²SCAN single point (12 atoms, 60 k-points): 6 s on 4 vCPUs (AMD EPYC).", "Our DFT code, HSE06 single point (12 atoms, 32 k-points): 14 s on 16 vCPUs (AMD EPYC).", "Our DFT code, r²SCAN single point with band energies (12 atoms, 160 k-points, bands at 4 k-points): 9 s on 4 vCPUs (AMD EPYC).", "Our DFT code, r²SCAN DFPT Γ-point phonons, permittivity and Born charges with their ground state (12 atoms, 60 k-points, further k-points of its own for the field's response): 15 s on 16 vCPUs (AMD EPYC).", "pydefect, finite-size charge corrections, 20 runs: 2 to 4 s each on 4 vCPUs, summing to 50 s.", "Its runs, timed or not, include those on the perfect crystal, and any on an element, but not those behind its hull of competing phases."]}}